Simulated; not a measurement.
{"formula": "Sr2Ag3In4Al", "space_group": "P-4m2", "property": "orbital make-up of the electronic states", "method": {"name": "r²SCAN, with Löwdin's projections of the states", "program": "our DFT code", "known_error": "In our tests on 61 crystals, our DFT code and VASP agreed within 0.05 eV on a centre and 1 point on a share nine times in ten, but another choice of orbitals often changes a share by 10 to 60% of itself, and typically moves a centre by 0.1 eV, or by 0.3 for an early metal's d and 0.7 for a metal's p."}, "notes": ["Our DFT code projects the states on free atoms' orbitals, made orthogonal by Löwdin's method, and our own script averages over energy, so counts and shares are approximate.", "A shell's centre is the mean energy of the middle 80% of its filled states, over all its element's atoms, and its marks are the means around their 10% and 90% points. Its count includes its share of the bonds, so a formally empty shell has one too.", "Energies are from the Fermi level, and states are counted down to −12 eV, or −17 for In 5s, In 5p and Al 3p. A shell may have gaps between its marks, so its centre is a mean and needn't be a level. Weight in a distant band can pull a mark far out, and the centre too.", "Densities of states are of both spins, and are converged to about 5%, except beside narrow peaks and in dips. Those at the Fermi level are averaged over about 0.1 eV, so beside a steep edge they take in its tail.", "The rest of the states lies in shells that aren't named, such as most elements' outer s, or in no orbital, as between the atoms. Most metals' empty p shells aren't projected on, so their neighbours' counts and shares take in part of that weight.", "The empty d shell of Sr is projected on for the shares, and not for the counts.", "The d shell of Sr is wide enough to take in part of the neighbours' states, so its weight at the Fermi level can be too high.", "These states are calculated without spin–orbit coupling, which would split In 5p."], "structure": {"cell": {"a": 4.585, "c": 11.988}, "sites": [["Sr", "2g", 0, 0.5, 0.2483], ["Ag", "1a", 0, 0, 0], ["Ag", "2g", 0, 0.5, 0.6393], ["In", "1c", 0.5, 0.5, 0.5], ["In", "1d", 0, 0, 0.5], ["In", "2g", 0, 0.5, 0.8672], ["Al", "1b", 0.5, 0.5, 0]], "relaxed_in": "r²SCAN", "starting_structure": "a calculated one from the Alexandria database"}, "values": {"filled_shells": {"Ag 4d": {"electrons_per_atom": 9.8, "centre_eV": -5.1, "lower_mark_eV": -5.7, "upper_mark_eV": -4.4}, "In 5s": {"electrons_per_atom": 1.3, "centre_eV": -5.56, "lower_mark_eV": -8.0, "upper_mark_eV": -1.6}, "In 5p": {"electrons_per_atom": 2.5, "centre_eV": -2.33, "lower_mark_eV": -6.0, "upper_mark_eV": -0.3}, "Al 3p": {"electrons_per_atom": 2.3, "centre_eV": -2.92, "lower_mark_eV": -6.8, "upper_mark_eV": -0.5}}, "states_at_the_fermi_level_per_eV_per_atom": 0.42, "mean_states_per_eV_per_atom_in_ranges_from_the_fermi_level": {"−1.5 to 0 eV": 0.45, "−0.3 to 0 eV": 0.46, "0 to 0.3 eV": 0.4, "0 to 1.5 eV": 0.33}, "shares_at_the_fermi_level_percent": {"In 5p": 53, "Sr 4d": 22, "Al 3p": 7, "In 5s": 4, "Ag 4d": 4, "the rest": 9}, "states_at_the_fermi_level_per_eV_per_atom_of_its_element": {"Sr 4d": 0.47, "Ag 4d": 0.063, "In 5s": 0.047, "In 5p": 0.55, "Al 3p": 0.31}}, "ground_state": {"method": "r²SCAN", "program": "our DFT code", "energy_above_hull_meV_per_atom": 53, "magnetic_order": "none"}, "notes_on_the_results": {"notes": ["Within 1.5 eV of the Fermi level the density of states, per eV and atom and averaged over about 0.1 eV, is highest (0.56) at −0.45 eV. It stays above half of that from −2.23 to +1.33 eV, which reaches beyond those 1.5 eV. Within 1.5 eV of the Fermi level it is lowest (0.20) at the upper end of that range."]}, "run_times": {"this_property": ["Our DFT code, r²SCAN single point with density of states, 2 runs (10 atoms, 192 k-points, 1,176-point k-mesh for the density of states): 35 to 45 s each on 16 vCPUs.", "Of these, the runs added for the analysis of the shells (methods run: r²SCAN) used 9.3 vCPU-minutes.", "Of these, the runs added for the analysis of the Fermi level (methods run: r²SCAN) used 12 vCPU-minutes.", "A calculation may also rest on runs that weren't added for it."]}}